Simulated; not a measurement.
{"subject": "Diffusion of Ir along the Σ3 (111)[1-10] symmetric tilt boundary of Mo (bcc)", "series": ["Solutes and the host's own atoms diffusing along the Σ3 (111)[1-10] symmetric tilt boundary of Mo (bcc), in which the moving element changes", "Diffusion of Ir along grain boundaries of Mo (bcc), in which the boundary changes", "Diffusion of Ir along the Σ3 (111)[1-10] symmetric tilt boundary of metals, in which the host changes"], "method": "Plane-wave PAW r²SCAN, at a cutoff of 570 eV, with no spin–orbit coupling, zero-point energy, tunnelling or entropy. The periodic cell has 120 sites and one defect, 8.9 Å from its images. Its size is fixed, as are the atoms at its second boundary, 13.9 Å away. The perfect crystal's cell has 128 sites, and meshes that are about as dense. A learned potential proposed the defect's forms and the hops between them, some of several atoms at once, within about 4.5 Å of the boundary. An optimiser of ours then relaxed on r²SCAN's forces the forms that might be lowest, and the forms and saddles of the lowest routes, aiming at 0.03 eV/Å, on 6 k-points and with a Gaussian smearing of 0.25 eV. Those runs had no spin. Hops in which atoms pass from site to site in a ring round the cell were left out. Each relaxed hop was traced from end to end, in steps that move no atom by more than about 1 Å, so a short one may have no points but its ends and its top. No frequencies were calculated. Each energy is a single point on 30 k-points, with a search for lower electronic states, extrapolated from a smearing of 0.15 eV. There the program solves a few k-points and interpolates to the rest, and the search's trials take a coarser mesh. The other methods are such single points on r²SCAN's deciding structures, on 30 k-points, scaled to their own volume of Mo: PBEsol (330 eV, lengths × 0.9932) and RPBE (330 eV, lengths × 1.008). Lengths, charges and moments are r²SCAN's. A route is a chain of hops that carries Ir on without end, at least partly along the named direction, and its migration barrier is its highest point over that defect's lowest form. A guest and its vacancy or extra atom travel together, within about half the cell's width, so routes on which they part are left out. Each activation energy counts from the lowest state in its own cell, so where the boundary binds the mover it can have a higher one than the crystal and still carry more. An activation energy adds the cost of forming that defect from the lowest state of Ir in the same cell, with the host's atoms taken from or given to the perfect crystal.", "known_errors": "In random cases without a gap, a second search, twice as hard and on another potential, changed the easiest direction's value by 0.03 eV on average (2% of the mean value), and by over 0.1 eV in 4 of 32, and the other direction's by 0.02 eV on average (1% of the mean value), and by over 0.1 eV in 3 of 32. In tests, mostly of metals' grain boundaries, a new search in a cell of about twice the area changed the easiest direction's value by 0.15 eV on average (8% of the mean value), and by over 0.1 eV in 7 of 12, and the other direction's by 0.13 eV on average (6% of the mean value), and by over 0.1 eV in 3 of 11. One ordered boundary or interface at 0 K isn't a real one, which is more disordered and has many routes.", "lab_check": "This sort missed its lab check, of activation energies in metals. Differences between guests in one metal were off by 0.41 eV, or 148% of their measured size. Differences between metals' self-diffusion were off by 0.50 eV, or 54% of their measured size. Most guests' measurements are of the triple product, which includes segregation, and were compared with the route's top over the guest in the perfect crystal. The median of three of our higher-energy boundaries stood for a polycrystal. Each was taken in its easiest direction, though a real polycrystal needs the harder ones too.", "clean_boundary": {"method": "r²SCAN", "crystal": "bcc", "sigma": 3, "disorientation_deg": 60.0, "energy_J_m2": 2.026, "excess_volume_A": 0.26, "work_of_separation_J_m2": 4.41, "roomiest_hole_radius_A": 2.1, "roomiest_hole_radius_in_the_bulk_A": 1.76, "repeat_in_coincidence_cells": 1, "found_by": "A search of 2,861 trials on interatomic potentials, ranked by the learned PET-MAD, varied the grains' slide, the boundary's number of atoms and its repeat, at the crystal's composition. r²SCAN relaxed the lowest candidates, and this is the lowest of those that ended soundly, or the simplest that ties with it. Another form lies within 3% of its energy."}, "in_the_perfect_crystal": [{"defect": "Ir on a site", "searched": {"PET-MAD": {"starts": 5, "forms": 1}, "r²SCAN": {"forms": 1}}, "forms": [{"form": "A", "Ir": {"neighbours_A": {"Mo": [2.76, 2.76, 2.76, 2.76, 2.76, 2.76, 2.76, 2.76, 3.1, 3.11, 3.11, 3.11, 3.11, 3.11]}, "next_atom_beyond_those_A": 4.45, "Voronoi_volume_A3": 15.9, "from_the_nearest_Mo_site_A": 0.0, "Bader_charge_e": -1.39}, "over_the_lowest_form_eV": {"r²SCAN": 0.0}}], "lowest_form_over_the_lowest_state_of_Ir_here_eV": {"r²SCAN": 0.0, "PBEsol": 0.0, "RPBE": 0.0}}, {"defect": "Ir in place of Mo, with one Mo vacancy", "searched": {"PET-MAD": {"starts": 25, "forms": 5, "paths": 10}, "r²SCAN": {"forms": 2, "paths": 2, "further_tops_looked_at": 1}}, "forms": [{"form": "A", "Ir": {"neighbours_A": {"Mo": [2.73, 2.73, 2.73, 2.73, 2.75, 2.75, 2.75, 3.09, 3.09, 3.09, 3.13, 3.13, 3.13]}, "next_atom_beyond_those_A": 4.43, "Voronoi_volume_A3": 17.1, "from_the_nearest_Mo_site_A": 0.01, "Bader_charge_e": -1.34}, "emptiest_Mo_site_before_it_was_emptied": {"neighbours_A": {"Mo": [2.73, 2.73, 2.73, 2.73, 2.73, 2.73, 2.73, 2.73, 3.15, 3.15, 3.15, 3.15, 3.15, 3.15]}, "next_atom_beyond_those_A": 4.46, "Voronoi_volume_A3": 15.6}, "nearest_atom_to_that_site_now_A": 2.67, "Ir_to_that_A": 2.72, "over_the_lowest_form_eV": {"r²SCAN": 0.0}}, {"form": "B", "Ir": {"neighbours_A": {"Mo": [2.72, 2.72, 2.72, 2.72, 2.78, 2.78, 2.78, 2.78, 3.1, 3.11, 3.11, 3.11, 3.17]}, "next_atom_beyond_those_A": 4.39, "Voronoi_volume_A3": 16.1, "from_the_nearest_Mo_site_A": 0.04, "Bader_charge_e": -1.44}, "emptiest_Mo_site_before_it_was_emptied": {"neighbours_A": {"Mo": [2.73, 2.73, 2.73, 2.73, 2.73, 2.73, 2.73, 2.73, 3.15, 3.15, 3.15, 3.15, 3.15, 3.15]}, "next_atom_beyond_those_A": 4.46, "Voronoi_volume_A3": 15.6}, "nearest_atom_to_that_site_now_A": 2.71, "Ir_to_that_A": 3.11, "over_the_lowest_form_eV": {"r²SCAN": 0.31}}], "lowest_form_over_the_lowest_state_of_Ir_here_eV": {"r²SCAN": 2.52, "PBEsol": 2.48, "RPBE": 2.27}, "main_hops": [{"hop": 1, "between_forms": ["A", "A"], "atoms_that_move_A": [["Ir", 2.71]], "Ir_at_the_top": {"neighbours_A": {"Mo": [2.66, 2.66, 2.66, 2.66, 2.66, 2.66]}, "next_atom_beyond_those_A": 3.35, "Voronoi_volume_A3": 19.0, "Bader_charge_e": -1.11}, "top_over_its_two_ends_eV": {"r²SCAN": [1.16, 1.16]}, "top_over_the_lowest_form_eV": {"r²SCAN": 1.16}}, {"hop": 2, "between_forms": ["A", "B"], "atoms_that_move_A": [["Mo", 2.66]], "Mo_at_the_top": {"neighbours_A": {"Mo": [2.65, 2.65, 2.65, 2.65, 2.73], "Ir": [2.65]}, "next_atom_beyond_those_A": 3.26, "Voronoi_volume_A3": 19.2, "Bader_charge_e": 0.27}, "top_over_its_two_ends_eV": {"r²SCAN": [1.26, 0.95]}, "top_over_the_lowest_form_eV": {"r²SCAN": 1.26}}], "lowest_route_in_any_direction": {"hops_in_a_repeat": 5, "repeat_A": 2.74, "highest_hop": 2, "migration_barrier_eV": {"r²SCAN": 1.26, "PBEsol": 1.14, "RPBE": 1.09}}}, {"defect": "Ir as an interstitial, or on a site beside an interstitial Mo atom", "not_calculated": "The learned potential put this defect's forms, and any routes that it found, over 1 eV above another's."}], "at_the_boundary": [{"defect": "Ir on a site", "searched": {"PET-MAD": {"starts": 25, "forms": 9}, "r²SCAN": {"forms": 2}}, "forms": [{"form": "A", "Ir": {"height_A": 1.36, "neighbours_A": {"Mo": [2.48, 2.52, 2.64, 2.65, 2.65, 2.85, 2.91, 2.92, 2.93, 2.95, 2.99]}, "next_atom_beyond_those_A": 4.09, "Voronoi_volume_A3": 15.2, "from_the_nearest_Mo_site_A": 0.16, "Bader_charge_e": -1.51}, "over_the_lowest_form_eV": {"r²SCAN": 0.0}}], "lowest_form_over_the_lowest_state_of_Ir_here_eV": {"r²SCAN": 0.0, "PBEsol": 0.0, "RPBE": 0.0}}, {"defect": "Ir in place of Mo, with one Mo vacancy", "not_calculated": "The learned potential put this defect's forms, and any routes that it found, over 1 eV above another's."}, {"defect": "Ir as an interstitial, or on a site beside an interstitial Mo atom", "searched": {"PET-MAD": {"starts": 209, "forms": 75, "paths": 1110}, "r²SCAN": {"forms": 9, "paths": 7, "further_tops_looked_at": 5}}, "forms": [{"form": "A", "Ir": {"height_A": 2.7, "neighbours_A": {"Mo": [2.36, 2.36, 2.66, 2.67, 2.67, 2.82, 2.83, 2.86, 2.87, 2.92, 2.93]}, "next_atom_beyond_those_A": 3.86, "Voronoi_volume_A3": 14.2, "from_the_nearest_Mo_site_A": 0.8, "Bader_charge_e": -1.41}, "Mo_atom_farthest_off_a_site": {"height_A": 0.35, "neighbours_A": {"Ir": [2.36], "Mo": [2.48, 2.65, 2.65, 2.66, 2.78, 2.81, 2.83, 3.0, 3.01, 3.01]}, "next_atom_beyond_those_A": 3.48, "Voronoi_volume_A3": 14.6, "from_the_nearest_Mo_site_A": 1.59}, "Ir_to_that_A": 2.36, "host_atoms_well_off_their_sites": 4, "over_the_lowest_form_eV": {"r²SCAN": 0.0}}, {"form": "B", "Ir": {"height_A": 2.7, "neighbours_A": {"Mo": [2.67, 2.68, 2.7, 2.91, 2.91, 2.92, 2.92, 3.02, 3.06, 3.06, 3.07, 3.16, 3.2]}, "next_atom_beyond_those_A": 3.67, "Voronoi_volume_A3": 17.6, "from_the_nearest_Mo_site_A": 0.35, "Bader_charge_e": -1.22}, "Mo_atom_farthest_off_a_site": {"height_A": 0.4, "neighbours_A": {"Mo": [2.32, 2.52, 2.64, 2.67, 2.71, 2.76, 2.78, 2.87, 2.99, 3.02, 3.05]}, "next_atom_beyond_those_A": 3.38, "Voronoi_volume_A3": 14.6, "from_the_nearest_Mo_site_A": 1.54}, "Ir_to_that_A": 3.67, "host_atoms_well_off_their_sites": 4, "over_the_lowest_form_eV": {"r²SCAN": 0.57}}], "lowest_form_over_the_lowest_state_of_Ir_here_eV": {"r²SCAN": 0.96, "PBEsol": 0.99, "RPBE": 0.9}, "main_hops": [{"hop": 1, "between_forms": ["B", "A"], "atoms_that_move_A": [["Ir", 2.43], ["Mo", 2.41]], "Ir_at_the_top": {"height_A": 2.67, "neighbours_A": {"Mo": [2.48, 2.58, 2.59, 2.64, 2.67, 2.78, 2.78, 2.95, 3.05]}, "next_atom_beyond_those_A": 3.5, "Voronoi_volume_A3": 16.8, "Bader_charge_e": -1.22}, "top_over_its_two_ends_eV": {"r²SCAN": [0.61, 1.18]}, "top_over_the_lowest_form_eV": {"r²SCAN": 1.18}}, {"hop": 2, "between_forms": ["A", "B"], "atoms_that_move_A": [["Ir", 2.48], ["Mo", 2.41]], "Ir_at_the_top": {"height_A": 2.74, "neighbours_A": {"Mo": [2.48, 2.57, 2.6, 2.64, 2.67, 2.76, 2.79, 2.95, 3.04]}, "next_atom_beyond_those_A": 3.5, "Voronoi_volume_A3": 16.8, "Bader_charge_e": -1.22}, "top_over_its_two_ends_eV": {"r²SCAN": [1.19, 0.62]}, "top_over_the_lowest_form_eV": {"r²SCAN": 1.19}}], "lowest_route_along_[1-10]": {"hops_in_a_repeat": 2, "repeat_A": {"[1-10]": 2.23, "[11-2]": 3.86}, "highest_hop": 2, "migration_barrier_eV": {"r²SCAN": 1.19, "PBEsol": 1.24, "RPBE": 1.1}}, "lowest_route_along_[11-2]": {"hops_in_a_repeat": 2, "repeat_A": {"[1-10]": 2.23, "[11-2]": 3.86}, "highest_hop": 2, "migration_barrier_eV": {"r²SCAN": 1.19, "PBEsol": 1.24, "RPBE": 1.1}}}], "result": {"in the perfect crystal": {"carried_in_r²SCAN_by": "Ir in place of Mo, with one Mo vacancy", "activation_energy_eV": {"r²SCAN": 3.78, "PBEsol": 3.62, "RPBE": 3.36}}, "along [1-10]": {"carried_in_r²SCAN_by": "Ir as an interstitial, or on a site beside an interstitial Mo atom", "activation_energy_eV": {"r²SCAN": 2.14, "PBEsol": 2.23, "RPBE": 2.0}}, "along [11-2]": {"carried_in_r²SCAN_by": "Ir as an interstitial, or on a site beside an interstitial Mo atom", "activation_energy_eV": {"r²SCAN": 2.14, "PBEsol": 2.23, "RPBE": 2.0}}, "segregation_energy_eV_negative_if_bound": {"r²SCAN": -1.47, "PBEsol": -1.37, "RPBE": -1.35}, "easiest_top_over_the_lowest_state_in_the_perfect_crystal_eV": {"r²SCAN": 0.68, "PBEsol": 0.85, "RPBE": 0.65}, "easiest_direction_less_the_perfect_crystal_eV": {"r²SCAN": -1.64, "PBEsol": -1.39, "RPBE": -1.36}, "agreement": "The methods agree on the sign. In r²SCAN, PBEsol and RPBE the activation energy is lower along the boundary. They span 0.28 eV, or 17% of the largest.", "with_the_segregation_energy_counted": {"about": "That difference plus the segregation energy is the change in the activation energy of the flux of Ir, while it's dilute and in equilibrium with the perfect crystal. A strongly bound one soon fills its sites, and then gains less.", "easiest_direction_less_the_perfect_crystal_eV": {"r²SCAN": -3.11, "PBEsol": -2.76, "RPBE": -2.71}, "agreement": "The methods agree on the sign. In r²SCAN, PBEsol and RPBE that flux has a lower activation energy along the boundary. They span 0.40 eV, or 13% of the largest."}, "log10_rates": {"about": "The common logarithm of (kT/h) exp(−E/kT), per second, with that activation energy as E. The prefactor is assumed, and entropies and correlation are left out, so it may be off by a few powers of ten.", "at_100_C": {"easiest direction": {"r²SCAN": -16.0, "PBEsol": -17.2, "RPBE": -14.1, "spread": 3.1}, "perfect crystal": {"r²SCAN": -38.2, "PBEsol": -36.0, "RPBE": -32.5, "spread": 5.7}}, "at_400_C": {"easiest direction": {"r²SCAN": -2.9, "PBEsol": -3.5, "RPBE": -1.8, "spread": 1.7}, "perfect crystal": {"r²SCAN": -15.2, "PBEsol": -14.0, "RPBE": -12.0, "spread": 3.2}}}}, "structures": {"of": "Ir as an interstitial, or on a site beside an interstitial Mo atom, at the boundary, relaxed in r²SCAN", "cell_A": [[8.9117, 0.0, 0.0], [4.4559, 7.7178, 0.0], [0.0, 0.0, 27.8113]], "boundary_at_z_A": 13.91, "symbols": "Mo Mo Mo Mo Mo Mo Mo Mo Mo Mo Mo Mo Mo Mo Mo Mo Mo Mo Mo Mo Mo Mo Mo Mo Mo Mo Mo Mo Mo Mo Mo Mo Mo Mo Mo Mo Mo Mo Mo Mo Mo Mo Mo Mo Mo Mo Mo Mo Mo Mo Mo Mo Mo Mo Mo Mo Mo Mo Mo Mo Mo Mo Mo Mo Mo Mo Mo Mo Mo Mo Mo Mo Mo Mo Mo Mo Mo Mo Mo Mo Mo Mo Mo Mo Mo Mo Mo Mo Mo Mo Mo Mo Mo Mo Mo Mo Mo Mo Mo Mo Mo Mo Mo Mo Mo Mo Mo Mo Mo Mo Mo Mo Mo Mo Mo Mo Mo Mo Mo Mo Ir", "lowest_form_A": [[3.34, 1.93, 0.01], [1.06, 0.78, 1.22], [5.52, 3.34, 1.92], [5.62, 3.09, 25.91], [1.17, 0.51, 26.6], [5.57, 5.79, 0.01], [3.29, 4.64, 1.22], [7.74, 7.2, 1.92], [7.85, 6.95, 25.91], [3.4, 4.37, 26.6], [7.8, 1.93, 0.01], [5.51, 0.78, 1.22], [9.97, 3.34, 1.92], [10.08, 3.09, 25.91], [5.63, 0.51, 26.6], [10.03, 5.79, 0.01], [7.74, 4.64, 1.22], [12.2, 7.2, 1.92], [12.31, 6.95, 25.91], [7.85, 4.37, 26.6], [3.29, 2.06, 2.83], [1.07, 0.76, 3.77], [5.52, 3.34, 4.64], [3.29, 2.05, 5.55], [1.07, 0.75, 6.46], [5.53, 3.32, 7.35], [3.3, 2.03, 8.25], [1.08, 0.74, 9.16], [5.54, 3.31, 10.05], [3.3, 2.01, 10.96], [1.08, 0.73, 11.89], [5.56, 3.28, 12.75], [3.31, 2.0, 13.66], [5.56, 3.27, 15.34], [1.09, 0.71, 14.65], [5.61, 3.13, 17.85], [1.16, 0.56, 18.59], [3.39, 1.82, 19.57], [5.65, 3.1, 20.47], [1.16, 0.54, 21.34], [3.39, 1.8, 22.27], [5.63, 3.09, 23.18], [1.17, 0.53, 24.05], [3.4, 1.8, 24.99], [5.51, 5.92, 2.83], [3.29, 4.62, 3.77], [7.75, 7.2, 4.64], [5.52, 5.9, 5.55], [3.3, 4.61, 6.45], [7.75, 7.18, 7.36], [5.53, 5.89, 8.25], [3.3, 4.6, 9.14], [7.76, 7.17, 10.06], [5.54, 5.89, 10.96], [3.3, 4.59, 11.77], [7.76, 7.16, 12.78], [5.55, 5.88, 13.65], [7.77, 7.13, 15.37], [3.3, 4.59, 14.26], [5.66, 5.82, 16.61], [7.84, 6.99, 17.86], [3.39, 4.39, 18.97], [5.63, 5.7, 19.57], [7.84, 6.97, 20.45], [3.39, 4.39, 21.45], [5.63, 5.68, 22.27], [7.85, 6.95, 23.17], [3.39, 4.39, 24.06], [5.63, 5.66, 24.99], [7.74, 2.06, 2.83], [5.52, 0.76, 3.77], [9.98, 3.34, 4.64], [7.75, 2.05, 5.54], [5.52, 0.75, 6.46], [9.98, 3.32, 7.35], [7.76, 2.03, 8.25], [5.53, 0.74, 9.16], [9.98, 3.31, 10.05], [7.76, 2.02, 10.96], [5.54, 0.73, 11.88], [9.96, 3.28, 12.75], [7.77, 2.0, 13.71], [9.99, 3.27, 15.36], [3.35, 1.82, 16.65], [7.81, 1.92, 16.61], [10.06, 3.13, 17.87], [5.61, 0.55, 18.58], [7.84, 1.84, 19.52], [10.04, 3.1, 20.47], [5.62, 0.54, 21.34], [7.85, 1.82, 22.28], [10.07, 3.09, 23.18], [5.62, 0.53, 24.05], [7.85, 1.8, 25.0], [9.97, 5.92, 2.83], [7.75, 4.62, 3.77], [12.2, 7.2, 4.64], [9.98, 5.9, 5.55], [7.75, 4.61, 6.46], [12.21, 7.19, 7.35], [9.98, 5.89, 8.25], [7.76, 4.6, 9.16], [12.21, 7.18, 10.05], [9.98, 5.89, 10.96], [7.76, 4.58, 11.88], [12.22, 7.19, 12.75], [9.98, 5.88, 13.65], [12.23, 7.14, 15.37], [7.77, 4.57, 14.64], [9.96, 5.83, 16.59], [12.29, 7.01, 17.88], [7.84, 4.42, 18.58], [10.06, 5.7, 19.57], [12.3, 7.0, 20.48], [7.85, 4.39, 21.34], [10.07, 5.68, 22.27], [12.31, 6.97, 23.18], [7.85, 4.39, 24.05], [10.08, 5.66, 24.99], [5.54, 0.71, 14.65], [3.35, 4.48, 16.61]], "top_of_the_easiest_route_A": [[3.34, 1.93, 0.01], [1.06, 0.78, 1.22], [5.52, 3.34, 1.92], [5.62, 3.09, 25.91], [1.17, 0.51, 26.6], [5.57, 5.79, 0.01], [3.29, 4.64, 1.22], [7.74, 7.2, 1.92], [7.85, 6.95, 25.91], [3.4, 4.37, 26.6], [7.8, 1.93, 0.01], [5.51, 0.78, 1.22], [9.97, 3.34, 1.92], [10.08, 3.09, 25.91], [5.63, 0.51, 26.6], [10.03, 5.79, 0.01], [7.74, 4.64, 1.22], [12.2, 7.2, 1.92], [12.31, 6.95, 25.91], [7.85, 4.37, 26.6], [3.29, 2.06, 2.84], [1.06, 0.76, 3.77], [5.52, 3.33, 4.65], [3.29, 2.04, 5.55], [1.06, 0.75, 6.46], [5.52, 3.32, 7.36], [3.29, 2.03, 8.26], [1.07, 0.73, 9.16], [5.52, 3.3, 10.07], [3.3, 2.01, 10.96], [1.08, 0.73, 11.88], [5.5, 3.26, 12.75], [3.33, 2.02, 13.69], [5.57, 3.3, 15.37], [1.09, 0.71, 14.63], [5.64, 3.16, 17.86], [1.17, 0.6, 18.62], [3.42, 1.86, 19.54], [5.59, 3.09, 20.48], [1.17, 0.55, 21.35], [3.39, 1.81, 22.27], [5.62, 3.09, 23.17], [1.17, 0.53, 24.06], [3.4, 1.8, 24.99], [5.51, 5.92, 2.84], [3.29, 4.62, 3.77], [7.74, 7.19, 4.64], [5.52, 5.9, 5.55], [3.29, 4.61, 6.46], [7.75, 7.18, 7.36], [5.52, 5.88, 8.26], [3.29, 4.6, 9.16], [7.75, 7.17, 10.06], [5.52, 5.87, 10.97], [3.29, 4.59, 11.88], [7.76, 7.16, 12.76], [5.5, 5.89, 13.67], [7.7, 7.24, 15.36], [3.34, 4.56, 14.59], [5.6, 5.76, 16.62], [7.78, 7.12, 17.9], [3.42, 4.42, 18.64], [5.6, 5.73, 19.56], [7.86, 6.99, 20.48], [3.39, 4.41, 21.35], [5.62, 5.68, 22.27], [7.85, 6.97, 23.18], [3.39, 4.39, 24.05], [5.63, 5.66, 24.99], [7.74, 2.06, 2.84], [5.52, 0.76, 3.77], [9.97, 3.33, 4.64], [7.75, 2.04, 5.55], [5.52, 0.75, 6.46], [9.98, 3.32, 7.36], [7.75, 2.03, 8.26], [5.52, 0.73, 9.16], [9.99, 3.3, 10.06], [7.75, 2.0, 10.96], [5.53, 0.7, 11.9], [10.0, 3.29, 12.75], [7.75, 1.98, 13.67], [10.03, 3.18, 15.32], [3.4, 1.98, 16.61], [7.84, 2.0, 16.61], [10.09, 3.08, 17.89], [5.63, 0.57, 18.55], [7.83, 1.83, 19.57], [10.09, 3.12, 20.48], [5.62, 0.52, 21.33], [7.85, 1.81, 22.28], [10.09, 3.1, 23.18], [5.62, 0.53, 24.05], [7.85, 1.8, 24.99], [9.97, 5.92, 2.84], [7.75, 4.62, 3.77], [12.2, 7.19, 4.65], [9.97, 5.9, 5.55], [7.75, 4.61, 6.46], [12.2, 7.18, 7.36], [9.98, 5.88, 8.26], [7.75, 4.6, 9.15], [12.21, 7.17, 10.07], [9.98, 5.88, 10.98], [7.76, 4.59, 11.82], [12.21, 7.15, 12.78], [9.98, 5.87, 13.78], [12.28, 7.22, 15.36], [7.69, 4.54, 14.36], [8.45, 4.96, 16.62], [12.4, 7.11, 17.89], [7.78, 4.38, 18.87], [10.07, 5.72, 19.47], [12.31, 6.98, 20.46], [7.85, 4.4, 21.42], [10.08, 5.68, 22.26], [12.31, 6.96, 23.17], [7.85, 4.39, 24.06], [10.08, 5.66, 24.98], [5.54, 0.73, 14.67], [1.97, 5.46, 16.65]]}, "run_times": ["search for forms and paths on the learned potential PET-MAD, 20 runs (120 to 129 atoms): 1 to 1,321 s each on 8 vCPUs (AMD EPYC 9755).", "search for forms and paths on the learned potential PET-MAD, 2 runs (119 to 121 atoms): 1,528 to 6,592 s each on 16 vCPUs (AMD EPYC 9755).", "force constants on the learned potential PET-MAD, from which DFT's optimiser starts, 11 runs (120 to 121 atoms): 43 to 101 s each on 8 vCPUs (AMD EPYC 9755).", "r²SCAN relaxations of forms, paths and saddles in the DFT code, 14 runs (120 to 121 atoms): 23 to 83 s each on one H100.", "r²SCAN single point, with a search for lower electronic states, in the DFT code, 10 runs (120 to 128 atoms): 46 to 58 s each on one H100.", "PBEsol stresses of the perfect crystal, for its lattice, in the DFT code (1 atoms): 5 s on 16 vCPUs (AMD EPYC).", "PBEsol single point, with a search for lower electronic states, in the DFT code, 8 runs (120 to 128 atoms): 20 to 36 s each on one H100.", "RPBE stresses of the perfect crystal, for its lattice, in the DFT code (1 atoms): 4 s on 16 vCPUs (AMD EPYC).", "RPBE single point, with a search for lower electronic states, in the DFT code, 8 runs (120 to 128 atoms): 16 to 23 s each on one H100.", "r²SCAN single point, with a search for lower electronic states, in the DFT code, 2 runs (120 to 128 atoms): 310 to 680 s each on 16 vCPUs (AMD EPYC).", "r²SCAN relaxations of forms, paths and saddles in the DFT code, 6 runs (127 to 128 atoms): 240 to 990 s each on 16 vCPUs (AMD EPYC 9755, Intel Xeon 6975P-C).", "PBEsol single point, with a search for lower electronic states, in the DFT code (128 atoms): 200 s on 16 vCPUs (AMD EPYC).", "RPBE single point, with a search for lower electronic states, in the DFT code (128 atoms): 136 s on 16 vCPUs (AMD EPYC)."]}